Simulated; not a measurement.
{"material": "Pb on GaAs(001)", "family": "semiconductors under one contact", "design": {"semiconductor": "GaAs", "face": "(001)", "contact": "Pb"}, "name": "Pb on GaAs(001)", "semiconductor": "GaAs", "semiconductor_face": "(001)", "contact": "Pb", "contact_structure": "fcc", "contact_space_group": "Fm-3m", "spin": "none, so any magnetic order is left out", "terminating_element": null, "segregated_element": null, "method": "Periodic cells of alternating semiconductor and contact, each with two interfaces and its own orientation of the contact, which takes the strain. The learned potential PET-MAD chose each cell's endings and arrangement. Our DFT code then relaxed all but the semiconductor's middle in r²SCAN (PAW, 480 eV). A barrier joins r²SCAN's Fermi level to the bulk's HSE06 band edges through the electrostatic potential in that middle, with spin–orbit coupling in the valence edge. It and the interface energy are means of the cell's two interfaces. The interface energy is against the bulk semiconductor and the strained contact, whose strain energy is the learned potential's, at the chemical potentials given, and against the pure element for any added atoms. A relaxation has settled once its forces are under 0.12 eV/Å and the next step promises under 0.03 eV, or once they are under 0.35 eV/Å and two steps have gained under 0.03 eV.", "check_against_measurements": {"summary": "The calculated electron barriers were compared with 84 published values, for cleanly laid metals and a few silicides on 16 semiconductors, and their difference between two semiconductors under one contact was 0.42 eV off (root mean square), or 0.38 eV without two partly finished cases. Diamond, SiC, GaN and ZnO were then set aside, as their barriers had been 0.6 to 1.2 eV off in separate checks of changing the contact, and on the other eleven it was 0.30 eV off, against 0.58 eV for predicting none, with barriers that were 0.16 eV too low on average, and nearly 0.4 eV on ZnS, ZnTe and CdTe. The difference between two contacts on one III–V crystal was worse than predicting none, and so was that between two nitrides or other such compounds on Si or Ge. On Ge, counting a later comparison, six of the seven contacts that were calculated under 0.35 eV measure 0.49 to 0.60. The ordered alloys, InAs, GaSb, AlSb, AlP, BP, BAs, BeTe, CdSe, the polar faces of CdS, compound contacts on any of these but Si and Ge, hole barriers, interface energies and the effect of changing the face are unchecked.", "properties": {"electron barrier": {"bar": "missed, with an error in a change of 0.42 eV, against a bar of 0.40 and 1.50 for predicting no change, once two partly finished cases are counted", "least_change_taken_as_resolved": "0.45 eV"}}, "failed": {"a barrier's change between two contacts on one III–V crystal": "an error in a change of 0.22 eV, against a bar of 0.40 and 0.17 for predicting no change", "a barrier's change between two nitrides or other such compounds on Si or Ge": "an error in a change of 0.36 eV, against a bar of 0.40 and 0.26 for predicting no change"}}, "notes": ["with one cell, the barrier is that of the arrangement found, and another search could give a different one", "arsenic's chemical potential is against its layers as r²SCAN relaxed them, which lie much further apart than in grey arsenic", "every interface is clean and at 0 K; the search lets the outer 3 to 4 Å of each crystal mix, which for a reactive metal can take up most or all of the contact, as that may be only 11 Å thick", "the search is short and can miss the lowest arrangement, and the barriers have no image lowering or band bending", "the k-mesh is shifted to leave out the zone's centre, so states at a band's very edge aren't sampled; a negative barrier means that the Fermi level lies in the band, and its size is rough", "VASP supplied the band edges' small steps from the k-mesh to the true extrema, and the spin–orbit shift"], "caution": "Some of these results are doubtful; see the notes after them.", "electron_barrier_eV": 1.01, "hole_barrier_eV": 0.21, "hse06_band_gap_eV": 1.23, "interface_energy_J_per_m2": 0.59, "values_are": "means over the cells", "cells_without_a_result": 0, "barrier_standard_error_eV": 0.14, "barrier_standard_error_is": "from the 0.14 eV by which such a contact's cells usually scatter", "chemical_potentials_against_the_elements_eV": {"Ga": -0.45, "As": -0.45, "Pb": 0.0}, "cells": [{"contact_face": "(100)", "contact_strains_percent": [1.5, 1.5], "area_angstrom2": 64.3, "formula": "As36Ga32Pb30", "electron_barrier_eV": 1.01, "hole_barrier_eV": 0.21, "interface_energy_J_per_m2": 0.59, "k_mesh": [4, 4, 1], "largest_force_eV_per_angstrom": 0.081, "relaxation_settled": true, "thickest_mixed_layer_angstrom": 0.0, "contact_atoms": 30, "contact_atoms_over_3.6_angstrom_from_the_semiconductors": 22, "structure_from_the_learned_potential": {"lattice_angstrom": [[8.019, 0.0, 0.0], [0.0, 8.019, 0.0], [-2.78, -0.435, 40.415]], "species": ["Pb", "Pb", "Pb", "Pb", "Pb", "Pb", "Pb", "Pb", "Pb", "Pb", "As", "As", "As", "As", "Ga", "Ga", "Ga", "Ga", "As", "As", "As", "As", "Ga", "Ga", "Ga", "Ga", "As", "As", "As", "As", "Ga", "Ga", "Ga", "Ga", "As", "As", "As", "As", "Ga", "Ga", "Ga", "Ga", "As", "As", "As", "As", "Ga", "Ga", "Ga", "Ga", "As", "As", "As", "As", "Ga", "Ga", "Ga", "Ga", "As", "As", "As", "As", "Ga", "Ga", "Ga", "Ga", "As", "As", "As", "As", "Ga", "Ga", "Ga", "Ga", "As", "As", "As", "As", "Pb", "Pb", "Pb", "Pb", "Pb", "Pb", "Pb", "Pb", "Pb", "Pb", "Pb", "Pb", "Pb", "Pb", "Pb", "Pb", "Pb", "Pb", "Pb", "Pb"], "cartesian_positions_angstrom": [[3.536, 6.835, -16.643], [1.989, 2.025, -16.584], [0.456, 5.236, -16.639], [5.174, 3.512, -16.519], [6.816, 0.542, -16.565], [6.012, 6.056, -14.487], [3.564, 4.015, -13.25], [0.443, 7.994, -13.243], [3.65, 7.996, -13.199], [0.346, 4.011, -13.215], [3.998, 2.024, -11.381], [0.022, 1.973, -11.381], [3.948, 5.989, -11.33], [0.07, 6.015, -11.333], [6.018, 6.009, -9.991], [6.019, 2.001, -9.974], [2.009, 2.002, -9.929], [2.007, 6.008, -9.849], [6.02, 4.009, -8.542], [6.012, -0.008, -8.543], [2.006, 3.988, -8.478], [2.01, 0.012, -8.481], [4.026, 4.002, -7.094], [8.009, 4.004, -7.09], [8.008, 0.002, -7.096], [4.024, 0.001, -7.09], [4.015, 6.01, -5.671], [4.017, 2.002, -5.665], [8.015, 6.013, -5.672], [8.013, 2.001, -5.666], [6.015, 2.005, -4.253], [6.015, 6.015, -4.253], [2.005, 2.005, -4.253], [2.005, 6.015, -4.253], [6.015, 4.01, -2.835], [6.015, 0.0, -2.835], [2.005, 4.01, -2.835], [2.005, 0.0, -2.835], [0.0, 0.0, -1.418], [0.0, 4.01, -1.418], [4.01, 0.0, -1.418], [4.01, 4.01, -1.418], [0.0, 2.005, 0.0], [0.0, 6.015, 0.0], [4.01, 2.005, 0.0], [4.01, 6.015, 0.0], [2.005, 6.015, 1.418], [2.005, 2.005, 1.418], [6.015, 6.015, 1.418], [6.015, 2.005, 1.418], [2.005, 0.0, 2.835], [2.005, 4.01, 2.835], [6.015, 0.0, 2.835], [6.015, 4.01, 2.835], [4.01, 4.01, 4.253], [4.01, 0.0, 4.253], [8.019, 4.01, 4.253], [8.019, 0.0, 4.253], [4.009, 6.019, 5.672], [4.007, 2.0, 5.671], [8.016, 6.021, 5.666], [8.017, 1.998, 5.665], [6.015, 1.995, 7.092], [1.998, 6.03, 7.091], [6.017, 6.03, 7.096], [1.997, 1.994, 7.094], [1.983, 4.013, 8.479], [6.026, 4.009, 8.481], [6.008, 0.005, 8.543], [2.004, -0.001, 8.541], [4.003, 4.013, 9.851], [8.015, 4.011, 9.93], [4.005, 0.002, 9.991], [8.016, 0.004, 9.976], [3.988, 2.071, 11.331], [4.008, 5.952, 11.332], [7.991, 5.999, 11.38], [0.017, 2.024, 11.383], [5.992, 2.367, 13.205], [2.008, 5.66, 13.213], [5.991, 5.571, 13.234], [2.013, 2.449, 13.246], [4.011, -0.007, 14.477], [1.5, 0.803, 16.537], [6.544, 7.17, 16.526], [4.827, 2.451, 16.638], [3.245, 5.535, 16.657], [8.036, 3.98, 16.59], [5.707, 4.886, 18.921], [2.358, 3.106, 18.921], [7.161, 1.604, 18.895], [4.027, -0.025, 18.863], [0.889, 6.368, 18.915], [3.216, 5.6, 21.551], [8.132, 3.932, 21.525], [4.863, 2.469, 21.49], [1.597, 0.727, 21.486], [6.324, 7.262, 21.497]]}, "structure_relaxed_in_r2scan": {"lattice_angstrom": [[8.019, 0.0, 0.0], [0.0, 8.019, 0.0], [-2.818, -0.415, 40.282]], "species": ["Pb", "Pb", "Pb", "Pb", "Pb", "Pb", "Pb", "Pb", "Pb", "Pb", "As", "As", "As", "As", "Ga", "Ga", "Ga", "Ga", "As", "As", "As", "As", "Ga", "Ga", "Ga", "Ga", "As", "As", "As", "As", "Ga", "Ga", "Ga", "Ga", "As", "As", "As", "As", "Ga", "Ga", "Ga", "Ga", "As", "As", "As", "As", "Ga", "Ga", "Ga", "Ga", "As", "As", "As", "As", "Ga", "Ga", "Ga", "Ga", "As", "As", "As", "As", "Ga", "Ga", "Ga", "Ga", "As", "As", "As", "As", "Ga", "Ga", "Ga", "Ga", "As", "As", "As", "As", "Pb", "Pb", "Pb", "Pb", "Pb", "Pb", "Pb", "Pb", "Pb", "Pb", "Pb", "Pb", "Pb", "Pb", "Pb", "Pb", "Pb", "Pb", "Pb", "Pb"], "cartesian_positions_angstrom": [[3.563, 6.754, -16.699], [1.981, 2.05, -16.564], [0.44, 5.266, -16.698], [5.194, 3.517, -16.682], [6.844, 0.529, -16.615], [6.001, 6.022, -14.438], [3.614, 4.036, -13.253], [0.39, 8.001, -13.249], [3.681, 8.026, -13.212], [0.338, 4.004, -13.22], [4.023, 2.038, -11.38], [-0.003, 1.982, -11.377], [3.934, 6.012, -11.331], [0.053, 6.013, -11.338], [6.008, 6.014, -9.995], [6.018, 2.004, -9.959], [2.009, 2.006, -9.968], [1.995, 6.014, -9.86], [6.017, 4.015, -8.541], [6.012, -0.007, -8.54], [2.001, 3.986, -8.495], [2.004, 0.024, -8.497], [4.018, 4.004, -7.099], [8.009, 4.006, -7.094], [8.009, 0.006, -7.097], [4.018, 0.002, -7.096], [4.012, 6.012, -5.678], [4.017, 2.004, -5.672], [8.017, 6.016, -5.677], [8.011, 2.005, -5.67], [6.015, 2.005, -4.253], [6.015, 6.015, -4.253], [2.005, 2.005, -4.253], [2.005, 6.015, -4.253], [6.015, 4.01, -2.835], [6.015, 0.0, -2.835], [2.005, 4.01, -2.835], [2.005, 0.0, -2.835], [0.0, 0.0, -1.418], [0.0, 4.01, -1.418], [4.01, 0.0, -1.418], [4.01, 4.01, -1.418], [0.0, 2.005, 0.0], [0.0, 6.015, 0.0], [4.01, 2.005, 0.0], [4.01, 6.015, 0.0], [2.005, 6.015, 1.418], [2.005, 2.005, 1.418], [6.015, 6.015, 1.418], [6.015, 2.005, 1.418], [2.005, 0.0, 2.835], [2.005, 4.01, 2.835], [6.015, 0.0, 2.835], [6.015, 4.01, 2.835], [4.01, 4.01, 4.253], [4.01, 0.0, 4.253], [8.019, 4.01, 4.253], [8.019, 0.0, 4.253], [4.012, 6.017, 5.678], [4.008, 2.003, 5.678], [8.018, 6.022, 5.671], [8.017, 1.997, 5.671], [6.018, 1.997, 7.097], [2.001, 6.025, 7.094], [6.02, 6.024, 7.101], [1.997, 1.997, 7.097], [1.98, 4.012, 8.495], [6.037, 4.009, 8.501], [6.007, 0.003, 8.544], [2.009, -0.0, 8.54], [4.006, 4.009, 9.862], [8.021, 4.015, 9.971], [4.006, 0.002, 9.995], [8.019, 0.005, 9.961], [4.014, 2.068, 11.338], [4.001, 5.95, 11.33], [7.99, 6.03, 11.382], [0.031, 2.002, 11.381], [6.023, 2.324, 13.224], [2.001, 5.671, 13.219], [5.98, 5.614, 13.241], [2.037, 2.388, 13.255], [4.021, -0.029, 14.479], [1.512, 0.791, 16.698], [6.536, 7.183, 16.685], [4.783, 2.464, 16.738], [3.307, 5.549, 16.726], [7.998, 3.955, 16.627], [5.732, 4.857, 18.944], [2.316, 3.16, 18.913], [7.203, 1.61, 18.897], [4.036, -0.008, 18.898], [0.86, 6.334, 18.906], [3.21, 5.626, 21.422], [8.052, 3.918, 21.434], [4.872, 2.437, 21.393], [1.535, 0.755, 21.432], [6.364, 7.299, 21.439]]}}], "notes_on_the_results": {"notes": ["in cell 1 the two interfaces together are rich in the semiconductor's anions, as the search could choose among a face's endings and add atoms; a real contact with fewer to draw on could have another barrier", "the chemical potentials given are in the middle of the range that the two crystals allow; the search could add or remove atoms at those, as if from a reservoir, and the interface energy includes what that gained; had the two crystals been their only source, with pure elements left over, the same cells would give about 0.8 J/m², or less if those elements reacted in turn", "the calculated gap is 0.2 to 0.4 eV narrower than the measured one"]}, "run_times": ["structure search with the learned potential PET-MAD (98 atoms): 401 s on 16 vCPUs (AMD EPYC).", "r²SCAN relaxation in our DFT code (98 atoms): 74 s on 16 vCPUs (AMD EPYC).", "r²SCAN single point in our DFT code (98 atoms): 489 s on 16 vCPUs (AMD EPYC)."]}